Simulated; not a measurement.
{"formula": "CaGa6Te10", "space_group": "C2", "property": "Bader charges", "method": {"name": "r²SCAN+rVV10, with Bader's analysis of the density", "program": "our DFT code", "known_error": "In our tests on over 100 crystals, our DFT code's and VASP's mean charges of an element differed by 0.01 e in the median, and by about 0.3 e at most, in perchlorates, where our DFT code's match a calculation with all the electrons."}, "notes": ["Sites are numbered by element in the order of the structure's list, and are given only where an element's atoms differ by 0.05 e or more.", "A Bader charge is not an oxidation state: in a salt it's usually smaller, and in an alloy it also counts how the atoms share the space.", "Our own script averages the atoms' charges, and gives any maximum of the density on a bond between two like atoms of a non-metal or metalloid to those atoms.", "The values leave out spin–orbit coupling.", "The remaining notes are on the crystal's structure and ground state.", "The gap in r²SCAN+rVV10 is typically 20 to 30% too narrow, by our tests.", "With spin–orbit coupling a gap in r²SCAN+rVV10 is usually too narrow, so it needn't be nearer the real one than the gap without."], "caution": "The crystal's structure or ground state is in some doubt; see the notes after the results.", "structure": {"cell": {"a": 14.601, "b": 14.486, "c": 10.246, "beta": 89.99}, "sites": [["Ca", "4c", 0.1312, -0.0006, 0.2476], ["Ga", "4c", 0.041, 0.3378, 0.1643], ["Ga", "4c", 0.0473, 0.8258, 0.669], ["Ga", "4c", 0.1454, 0.1445, 0.9263], ["Ga", "4c", 0.2061, 0.7612, 0.3766], ["Ga", "4c", 0.2177, 0.4749, 0.3387], ["Ga", "4c", 0.2458, 0.712, 0.7521], ["Te", "2a", 0, 0.0457, 0], ["Te", "2b", 0, 0.9542, 0.5], ["Te", "4c", 0.0576, 0.505, 0.2427], ["Te", "4c", 0.0873, 0.212, 0.3356], ["Te", "4c", 0.0915, 0.7867, 0.182], ["Te", "4c", 0.1207, 0.6746, 0.5684], ["Te", "4c", 0.1282, 0.324, 0.9322], ["Te", "4c", 0.1739, 0.1248, 0.6714], ["Te", "4c", 0.1821, 0.876, 0.8268], ["Te", "4c", 0.2051, 0.4156, 0.5816], ["Te", "4c", 0.2149, 0.5902, 0.9338]], "relaxed_in": "r²SCAN+rVV10", "starting_structure": "a calculated one from the Materials Project"}, "values": {"mean_charges_e": {"Ca": 1.48, "Ga": 0.67, "Te": -0.55}, "charges_of_unlike_sites_e": {"Te1": -0.77, "Te2": -0.73, "Te3": -0.47, "Te4": -0.61, "Te5": -0.61, "Te6": -0.44, "Te7": -0.47, "Te8": -0.48, "Te9": -0.47, "Te10": -0.63, "Te11": -0.59}, "mean_basin_volumes_Å3": {"Ca": 15.5, "Ga": 17.2, "Te": 42.1}}, "ground_state": {"method": "r²SCAN+rVV10", "program": "our DFT code", "energy_above_hull_meV_per_atom": 0, "magnetic_order": "none"}, "notes_on_the_results": {"notes": ["The remaining notes are on the crystal's structure and ground state.", "The ground state's band edges weren't searched for again with spin–orbit coupling, so its gap with that may be too wide."]}, "run_times": {"this_property": ["Our DFT code, r²SCAN+rVV10 single point with Bader charges (34 atoms, 36 k-points): 75 s on 16 vCPUs (AMD EPYC)."]}}